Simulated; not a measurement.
{"formula": "Sr2Cr2OSe2F2", "space_group": "I4/mmm", "property": "effective masses", "method": {"name": "r²SCAN without spin–orbit coupling or phonons, as the bare bands' conductivity masses, averaged over each edge's carriers at 300 K", "program": "The DFT code and BoltzTraP2 26.3.1", "known_error": "We have no test on magnets, whose masses depend strongly on the functional."}, "notes": ["A carrier's mass is the harmonic mean over directions.", "The distance to the next band is the least at one k-point, among the states within 0.1 eV of the edge.", "The moments are held in their order, which a real crystal may have lost at 300 K. Another order, even of nearly the same energy, can halve or double a heavy mass.", "Values are capped at 50 mₑ. A heavier mass is only rough, and the interpolation's noise can make it far too light.", "Coordinates of k are in the reciprocal axes of the conventional cell.", "The remaining notes are on the crystal's structure and ground state.", "r²SCAN can choose the wrong magnetic order, or give one to a crystal that really has none.", "r²SCAN puts the magnetic metals Cr, Fe and Co too low in energy beside many of their compounds, so this crystal's energy above the hull may be too high."], "caution": "Some of these results are doubtful; see the notes after them.", "structure": {"cell": {"a": 4.075, "c": 18.973}, "sites": [["Sr", "4e", 0, 0, 0.1755], ["Cr", "4c", 0, 0.5, 0], ["O", "2a", 0, 0, 0], ["Se", "4e", 0, 0, 0.4026], ["F", "4d", 0, 0.5, 0.25]], "relaxed_in": "r²SCAN", "starting_structure": "a guess, made by putting other elements into a known structure and scaling its cell"}, "values": {"electron_mass_mₑ": 0.84, "electron_masses_by_direction_mₑ": {"in the ab plane": 0.57, "along c": "over 50"}, "electron_density_of_states_mass_mₑ": 1.6, "effective_density_of_conduction_states_at_300_K_per_cm3": 5.1e+19, "conduction_bottom_at": "Γ", "distance_to_the_next_conduction_band_of_its_spin_eV": 1.25, "hole_mass_mₑ": 1.2, "hole_masses_by_direction_mₑ": {"in the ab plane": 0.83, "along c": "over 50"}, "hole_density_of_states_mass_mₑ": 4.3, "effective_density_of_valence_states_at_300_K_per_cm3": 2.2e+20, "valence_top_at": "zone-boundary point k = (0, 0, 1)", "distance_to_the_next_valence_band_of_its_spin_eV": 0.97}, "ground_state": {"method": "r²SCAN", "program": "dft", "energy_above_hull_meV_per_atom": 56, "magnetic_order": "antiferromagnetic"}, "notes_on_the_results": {"notes": ["Electrons, whose edge lies at Γ: 0.57 mₑ in the ab plane and 77 along c, with a harmonic mean of 0.84. Their density-of-states mass, with all bands and valleys, is 1.59 mₑ. At the edge's own wavevector, the next band of its spin lies 1.46 eV higher. Among the states within 0.1 eV of the edge, that vertical distance falls to about 1.25 eV.", "Holes, whose edge lies at the zone-boundary point k = (0, 0, 1): 0.83 mₑ in the ab plane and 120 along c, with a harmonic mean of 1.24. Their density-of-states mass, with all bands and valleys, is 4.25 mₑ. At the edge's own wavevector, the next band of its spin lies 1.67 eV lower. Among the states within 0.1 eV of the edge, that vertical distance falls to about 0.97 eV.", "HSE06 puts the conduction bottom at zone-boundary point k = (0, 0, 1), so the electrons' masses may differ from these.", "The gap of these bands, 0.14 eV, is well under HSE06's, 1.74, but HSE06 can overstate the gaps of such compounds, so either may be the nearer.", "The real crystal may be a metal, without these band edges.", "The remaining notes are on the crystal's structure and ground state.", "Without a U, the gap in r²SCAN of a compound with moments on an open d shell can be several times too narrow."]}, "run_times": {"this_property": ["r²SCAN single point with band energies, 5 runs (9 atoms, 243 k-points, spin-polarised): from 9 s (bands at 79 k-points) to 27 s (bands at 266 k-points) on 16 vCPUs (AMD EPYC), summing to 96 s.", "BoltzTraP2, band interpolation and Boltzmann transport (9 atoms, 4 bands, 576 irreducible k-points): 8 s on 4 vCPUs (AMD EPYC).", "Together these used 26 vCPU-minutes."]}}